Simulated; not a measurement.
{"formula": "Cs4MnSe4", "space_group": "Ccce", "property": "lattice thermal conductivity", "of": {"temperature_K": 300}, "method": {"name": "the phonons' Boltzmann equation by relaxation times, with three-phonon and isotope scattering but none by electrons or spins, and wave-like tunnelling between branches, on forces from r²SCAN+rVV10", "program": "The DFT code and phono3py 4.13, with our own scripts for the force constants", "known_error": "In our tests near 300 K, some in PBEsol, crystals that were too anharmonic for this method or had imaginary modes came out at 0.3 to 4 times the measured value."}, "notes": ["The crystal is taken as perfectly ordered, and any mixing of its elements on one kind of site, as in a solid solution, would usually lower the conductivity, and greatly if their masses differ widely.", "The forces are those of the ferromagnetic state that was calculated, at 0 K. Heat that the spins carry is left out, and so is their scattering of phonons. That scattering would lower the lattice's part, above all where the spins are disordered. In r²SCAN+rVV10 the crystal has no gap, or one of under 0.1 eV. Heat that electrons carry, which is most of a good metal's, is left out, and so is their scattering of phonons. In our test, InAs, InSb and black phosphorus, whose calculated gaps are under 0.1 eV, came within 13% of their measured conductivities. Cu, TiC and θ-TaN came within 15% of the lattice's part in published calculations that have that scattering, but W was 4 times as high. Al was about 2 to 3.5 times as high as published even without it. TiN, HfN, TaC and NbC, which were checked for their high values, were 4 to 9 times as high as published lattice parts.", "The supercells' electrons are smeared by 0.2 eV, which weakens any anomaly that comes from the Fermi surface.", "Wavevectors q are in the reciprocal axes of the conventional cell.", "The remaining notes are on the crystal's structure and ground state.", "r²SCAN+rVV10 can give a metal moments that are too large, or that the real one lacks, and can choose the wrong order."], "caution": "Some of these results are doubtful; see the notes after them.", "values": {"conductivity_W_per_m_K": null}, "structure": {"origin_choice": 2, "cell": {"a": 13.832, "b": 14.134, "c": 7.28}, "sites": [["Cs", "16i", 0.1416, 0.1134, 0.5982], ["Mn", "4a", 0, 0.25, 0.25], ["Se", "16i", 0.0966, 0.1432, 0.0858]], "relaxed_in": "r²SCAN+rVV10", "starting_structure": "a calculated one from the Alexandria database"}, "ground_state": {"method": "r²SCAN+rVV10", "program": "dft", "energy_above_hull_meV_per_atom": 89, "magnetic_order": "ferromagnetic", "kind_of_order_is_decided_in_this_method": false}, "notes_on_the_results": {"notes": ["The conductivity isn't settled, since the fitted force constants give imaginary phonons, among them a long sound wave of 1i cm⁻¹ at q = (1/6, 0, 0) (in the Brillouin zone of Ccce), moving the atoms mostly along b, with 59% of its kinetic energy on Cs and 35% on Se, which may be the fit's error or a real instability.", "With the imaginary modes simply left out, phono3py gives 0.42 W/(m K) at 300 K, as a mean over directions, with principal values from 0.39 to 0.45. That is by relaxation times and tunnelling, and without four-phonon scattering. It may be far off, and counts as no value. In our test in DFT, five real crystals with modes of up to 110i cm⁻¹ came out at 0.3 to 1.9 times their measured conductivities.", "In its harmonic spectrum, by frozen waves, a mode at Γ or on the zone's boundary is too soft, beside the calculation's noise, to be sure of its frequency or that it's real.", "The remaining notes are on the crystal's structure and ground state.", "The crystal's relaxation began in space group P4_2/nmc with 18 atoms in the primitive cell, and didn't keep that symmetry.", "The magnetic order is undecided, since the lowest states are too close to rank with confidence.", "The ground state's bands, in r²SCAN+rVV10, touch or overlap only slightly, and that functional can close a real gap."]}, "run_times": {"this_property": ["Drawing of randomly displaced supercells: 2 s on 4 vCPUs (AMD EPYC).", "r²SCAN+rVV10 single point, 10 runs (180 atoms, spin-polarised): from 5.9 min (2×2×2 k-mesh) to 17 min (12 k-points) on 32 vCPUs (Intel Xeon), summing to 93 min.", "r²SCAN+rVV10 single point, 34 runs (spin-polarised): from 1.9 min (108 atoms, 2×2×2 k-mesh) to 16 min (180 atoms, 4 k-points) on 16 vCPUs, summing to 4.0 h.", "phono3py, harmonic phonons, after a fit of force constants to given forces (18 atoms, 350 q-points): 49 s on 16 vCPUs (Intel Xeon).", "phono3py, phonon Boltzmann transport by relaxation times with three-phonon scattering, after a fit of force constants to given forces (18 atoms, 350 q-points): 2.1 min on 16 vCPUs (Intel Xeon).", "Together these used 114 vCPU-hours."]}}